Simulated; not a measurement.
{"formula": "LiTl2VCl6", "space_group": "C2/m", "property": "band gap", "method": {"name": "HSE06, without phonons or spin–orbit coupling, but for the values that name the coupling", "program": "dft", "known_error": "In our tests on 44 magnetic insulators of 3d metals, HSE06 missed the measured gap, mostly an edge of absorption, by 0.7 eV on average, and was usually too wide."}, "notes": ["Whether the gap is direct is judged in the zone of the magnetic cell, which is twice as large as the crystal's primitive cell and folds its bands.", "Excitations within a partly filled d shell can absorb light far below this gap.", "That is with the moments along c, and is only an estimate, since a magnet's band edges may be other states in the two methods.", "The remaining notes are on the crystal's structure and ground state.", "r²SCAN+U+rVV10 can choose the wrong magnetic order, or give one to a crystal that really has none.", "With a U, an order of the d orbitals can distort a crystal far more than it really does."], "values": {"band_gap_eV": 2.84, "gap_type": "indirect", "least_direct_gap_eV": 2.97, "band_gap_with_spin_orbit_eV": 2.83, "sizes_of_the_largest_moments_within_atomic_spheres_μB": {"V": 1.74}}, "structure": {"cell": {"a": 11.866, "b": 6.82, "c": 5.924, "beta": 90.27}, "sites": [["Li", "2a", 0, 0, 0], ["Tl", "4i", 0.3318, 0, 0.7224], ["V", "2c", 0, 0, 0.5], ["Cl", "4i", 0.1633, 0, 0.2639], ["Cl", "8j", 0.0811, 0.2452, 0.7354]], "relaxed_in": "r²SCAN+U+rVV10 (U = 1 eV on V)", "starting_structure": "a calculated one, made by putting other elements into a structure from the Materials Project or the Crystallography Open Database and relaxing it with the learned potential PET-OMat"}, "ground_state": {"method": "r²SCAN+U+rVV10", "program": "dft", "energy_above_hull_meV_per_atom": 0, "band_gap_eV": 1.49, "band_gap_with_spin_orbit_eV": 1.48, "magnetic_order": "antiferromagnetic"}, "notes_on_the_results": {"notes": ["The gap with spin–orbit coupling is HSE06's, less the 0.01 eV that the coupling takes from the gap in r²SCAN+U+rVV10 on this structure.", "The remaining notes are on the crystal's structure and ground state.", "The crystal's structure is within 0.1 Å of space group P-3m1.", "The crystal's relaxation began in space group P-3m1 with 10 atoms in the primitive cell, and didn't keep that symmetry."]}, "run_times": {"this_property": ["HSE06 single point with band energies (20 atoms, 18 k-points, bands at 5 k-points, spin-polarised): 2.5 min on 16 vCPUs (Intel Xeon)."]}}